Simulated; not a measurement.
{"formula": "PbTiO3", "space_group": "Imma", "property": "relaxed structure and formation energy", "method": {"name": "r²SCAN", "program": "dft", "known_error": "On oxides and halides in our tests, it missed measured formation enthalpies by 0.07 eV per atom and volumes by 1% on average. Its competing phases and elements may have used any of our builds. Put on one zero, their energies agreed within 0.13 meV per atom in nine of ten, but about one magnetic run in fifty ended in another state."}, "notes": ["A learned potential took the relaxation's first steps, and DFT finished it. No distortion of lower symmetry was looked for, except any that an order of spins or orbitals brings, so the crystal may be unstable against one.", "The values with spin–orbit coupling rest on a further run, with no atom moved. All the others leave it out. In our tests on four compounds of Pb, formation energies lay 0.12 eV per atom below measured enthalpies on average without the coupling, and 0.03 below with it.", "The hull is built from a list of measured and predicted phases of these elements, in the same method. Most of those were relaxed by a learned potential and then loosely by DFT, which in a few left the potential's cell as it was.", "In our tests the cohesive energies of 22 transition metals missed by 0.4 eV per atom on average, and a compound carries its elements' errors in proportion.", "Without spin–orbit coupling, which lowers free atoms of Tl, Pb, Bi and Po, the cohesive energy is too high.", "A label such as O1 counts that element's sites, in the structure's order.", "The formation energy is relative to fcc Pb, ω-Ti (lower in r²SCAN than its usual form) and O₂ molecules.", "A real form can lie above another if it is made at high pressure or temperature. DFT can also misrank two forms, as r²SCAN puts rutile above anatase, and hcp Co above bcc.", "The gap in r²SCAN is typically 20 to 30% too narrow, by our tests."], "values": {"formation_energy_eV_per_atom": -2.515, "energy_above_hull_meV_per_atom": 29, "cohesive_energy_eV_per_atom": 5.72, "band_gap_eV": 1.87, "gap_is_direct": true, "least_direct_gap_eV": 1.87, "density_g_per_cm3": 8.26, "volume_Å3_per_atom": 12.18, "magnetic_order": "none", "formation_energy_with_spin_orbit_eV_per_atom": -2.445, "band_gap_with_spin_orbit_eV": 1.83, "least_direct_gap_with_spin_orbit_eV": 1.83, "dimensions_of_bonding": 3, "is_polar": false, "nearest_neighbours_Å": {"Ti–O": 1.97, "Pb–O": 2.67}, "neighbours": {"Pb": "12 O at 2.67 to 2.90 Å [PbO₁₂ cuboctahedron]", "Ti": "6 O at 1.97 Å [TiO₆ octahedron]", "O1": "2 Ti at 1.97 Å (173° apart) and 4 Pb (1 at 2.67, 2 at 2.78 and 1 at 2.90 Å)", "O2": "2 Ti at 1.97 Å (175° apart) and 4 Pb (2 at 2.72 and 2 at 2.85 Å)"}, "shortest_distances_of_other_pairs_Å": {"Pb–Ti": 3.41, "Pb–Pb": 3.93, "Ti–Ti": 3.93}, "lowest_mixture_of_other_formulas": [{"formula": "PbTi3O7", "space_group": "P2_1/m", "share_of_atoms": 0.733, "formation_energy_eV_per_atom": -2.979, "structure_is_from": "the Materials Project"}, {"formula": "PbO", "space_group": "P4/nmm", "share_of_atoms": 0.267, "formation_energy_eV_per_atom": -1.248, "structure_is_from": "the Materials Project"}], "energy_above_that_mixture_meV_per_atom": 3}, "measured": ["Measured at 823 K, in space group Pm-3m: a = 3.967 Å (Yoshiasa et al., Acta Crystallographica B, 2016; COD 2107532). That crystal was hot, and may have another form when cold. The relaxed one has no thermal expansion. The relaxed volume is 2.4% smaller. The relaxed crystal is less symmetric than the measured one: its cell's shape differs by strains of up to 0.1%, and its atoms are displaced by up to 0.12 Å. The measured crystal has half as many atoms in its primitive cell.", "Measured on PbTiO3 (P4mm): density 7.72 g/cm³ (ceramic).", "Measured on PbTiO3 (macedonite, tetragonal perovskite, P4mm): density 7.82 g/cm³.", "Measured on PbTiO3 (P4mm): density 7.9 g/cm³ (single crystal).", "Measured on PbTiO3 (distorted CaTiO3 type, P4mm): formation enthalpy -286.5 kcal/mol (298 K).", "Measured on PbTiO3 (P4mm): formation enthalpy -1195 kJ/mol (298 K).", "Measured on PbTiO3 (macedonite, P4mm): formation enthalpy -1198.7 kJ/mol, or -2.4847 eV/atom (298.15 K).", "Measured on TiPbO3 (P4mm): volume 12.68 Å³/atom (298 K, diffraction).", "Measured on TiPbO3 (P4mm): volume 12.62 Å³/atom (298 K, diffraction)."], "structure": {"cell": {"a": 5.564, "b": 7.861, "c": 5.57}, "sites": [["Pb", "4e", 0, 0.25, 0.4992], ["Ti", "4a", 0, 0, 0], ["O", "4e", 0, 0.25, 0.9778], ["O", "8g", 0.25, 0.0114, 0.25]], "relaxed_in": "r²SCAN", "before_relaxation": {"source": "a calculated one from the Open Quantum Materials Database", "space_group": "Pnma", "cell": {"a": 5.591, "b": 7.869, "c": 5.563}, "sites": [["Pb", "4c", 0.0082, 0.25, 0.4993], ["Ti", "4a", 0, 0, 0], ["O", "4c", 0.4978, 0.25, 0.528], ["O", "8d", 0.2345, 0.514, 0.7349]]}}, "notes_on_the_results": {"notes": ["The crystal's relaxation began in space group Pnma with 20 atoms in the primitive cell, and ended within 0.03 Å of the higher symmetry of space group Imma.", "Through its 12 O, Pb shares faces with 6 Pb and 8 Ti, and corners with 12 Pb. Through its 6 O, Ti shares faces with 8 Pb, and corners with 6 Ti (Ti–O–Ti 173 to 175°).", "The crystal lies 29 meV per atom above another structure of this formula, a measured one (COD 2107521) in space group P4mm. That structure has a formation energy of −2.544 eV per atom and 13.2 Å³ per atom, and is listed with 5 atoms in its primitive cell. On its own mesh of k-points, that structure's gap is 2.3 eV in r²SCAN.", "No moments survive from a start with parallel spins.", "The band gap is direct, at the zone-boundary point k = (0, 1, 0). Here k is in the reciprocal axes of the conventional cell."]}, "run_times": {"relaxation_and_ground_state": ["The learned potential PET-MAD, first guess at the structure, which DFT may not use (20 atoms): 16 s on 4 vCPUs (Intel Xeon).", "r²SCAN single point, 3 runs: from 5 s (10 atoms, 48 k-points) to 18 s (20 atoms, 36 k-points, spin-polarised) on 4 vCPUs (AMD EPYC), summing to 30 s.", "r²SCAN relaxation, 2 runs: 9 s (10 atoms, 4×4×4 k-mesh, 5 steps) and 23 s (20 atoms, 36 k-points, 8 steps) on 4 vCPUs (AMD EPYC).", "r²SCAN relaxation, 2 runs (2 steps): 7 s (10 atoms, 300 k-points) and 10 s (20 atoms, 150 k-points) on 16 vCPUs (AMD EPYC).", "r²SCAN single point with band energies, 2 runs (10 atoms, 4×4×4 k-mesh): 8 s (bands at 26 k-points) and 16 s (bands at 96 k-points) on 4 vCPUs (AMD EPYC).", "r²SCAN+SOC single point with band energies (10 atoms, 48 k-points, bands at 9 k-points): 10 s on 4 vCPUs (AMD EPYC).", "Together these used 12 vCPU-minutes."]}}